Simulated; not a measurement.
{"formula": "MnNi5", "space_group": "Amm2", "property": "magnetic moments under pressure", "method": {"name": "r²SCAN, from cells of slightly less and more volume with the shape and atoms relaxed, at 0 K", "program": "dft", "known_error": "In our tests of r²SCAN on three strongly magnetic metals, the net moment's fall with pressure was within 12% of the measured one in two of them, but three times too small in YFe₂, and in 29 crystals whose d ln m/d ln V was 1 or more, another meta-GGA found no magnetic order in half, and typically differed by a factor of two in the rest."}, "notes": ["The remaining notes are on the crystal's structure and ground state.", "r²SCAN can give a metal moments that are too large, or that the real one lacks, and can choose the wrong order."], "caution": "The crystal's structure or ground state is in some doubt; see the notes after the results.", "values": {"log_moment_slope_with_log_volume": 0.66, "hydrostatic_bulk_modulus_GPa": 188}, "structure": {"cell": {"a": 4.048, "b": 2.542, "c": 12.86}, "sites": [["Mn", "2a", 0, 0, 0], ["Ni", "2a", 0, 0, 0.3315], ["Ni", "2a", 0, 0, 0.6689], ["Ni", "2b", 0.5, 0, 0.1163], ["Ni", "2b", 0.5, 0, 0.444], ["Ni", "2b", 0.5, 0, 0.782]], "relaxed_in": "r²SCAN", "starting_structure": "a calculated one from the Alexandria database"}, "ground_state": {"method": "r²SCAN", "program": "dft", "energy_above_hull_meV_per_atom": 87, "magnetic_order": "ferromagnetic"}, "notes_on_the_results": {"notes": ["With 2% less and more volume (steps of 0.02 in ln V), and the shape and atoms relaxed, in the same magnetic order, the pressure changes by +3.93 and −3.59 GPa, which is a bulk modulus of 188 GPa. Each 1% of volume changes a by 0.32%, b by 0.35% and c by 0.33%.", "The integral of the spin density's size, which is 1.37 μB per atom, changes by −1.38% when squeezed and by +1.27% when stretched, so d ln m/d ln V is 0.66. The net moment changes by −0.091 and +0.081 μB per formula unit.", "The remaining notes are on the crystal's structure and ground state.", "Another structure of this formula, one from Alexandria in space group Cmmm, lies 81 meV per atom below the crystal."]}, "run_times": {"this_property": ["r²SCAN relaxation in a fixed cell, 8 runs (6 atoms, 1,280 k-points, spin-polarised): from 23 s to 61 s (both of those: 3 steps) on 16 vCPUs, summing to 5.2 min."]}}